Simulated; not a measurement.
{"formula": "Sn", "space_group": "I4_1/amd", "property": "barrier to an atom's migration", "of": {"atom": "Sn", "mechanism": "vacancy", "path": "the easiest that leads in all three directions"}, "method": {"name": "r²SCAN in a supercell, on paths from nudged elastic bands in the learned potential PET-MAD", "program": "The DFT code, with UPET 0.3.1 and ASE 3.30 for the paths", "known_error": "For vacancies in eight pure metals in our tests, plain r²SCAN missed measured barriers by 0.12 eV on average."}, "notes": ["The barrier is the least energy, above the lowest form of one isolated vacancy, at which the hops that were found join into one network in three directions. The energy to make the vacancy, its binding to other defects, and zero-point motion are left out.", "The supercell has 48 atoms and repeats every 11.8 Å, with the crystal's lattice held. The vacancy is neutral, since the crystal is a metal.", "The potential's own values and the size corrections come from structures that the learned potential PET-MAD relaxed and DFT didn't. The potential was trained on r²SCAN.", "Each energy has its own size correction, for the strain between the defect and its periodic copies, which the potential finds in a cell of 288 atoms.", "The search follows a limited number of forms and hops, and can miss a lower path.", "Fixed settings of the search for hops, unless a run says otherwise: BFGS relaxes the defect's forms to 0.015 eV/Å or for 150 steps, whichever comes first. A band starts with 5 to 9 images between its ends, and has springs of 1 eV/Å² and the improved tangent. FIRE moves it to 0.3 eV/Å or for 25 steps, and then, with its top image climbing and looser limits for the others, to 0.04 eV/Å or for 80 steps. A band that passes a resting place is split there. A top image that hasn't settled is then moved on its own, by BFGS. A hop is given up if its ends relax to other places, if over 0.12 eV/Å is left on its top image, or if an atom jumps over 2.2 Å between images. In a larger cell BFGS relaxes each form and saddle to 0.01 eV/Å or for 110 steps, with a saddle kept from moving along its band. Any band still running 120 minutes into the search is stopped, and so is any relaxation at 180 minutes.", "Fixed settings of DFT's correction of a hop: it takes up to 10 quasi-Newton steps, which start from the potential's force constants and move no atom over 0.2 Å. They end once the next is predicted to change the energy by under 0.02 eV, or 0.06 after the last that is allowed, and that change is added. A saddle whose first forces reach 0.15 eV/Å (rms) is also tested by a step off it.", "The values leave out spin–orbit coupling.", "The remaining notes are on the crystal's structure and ground state.", "A real form can lie above another if it is made at high pressure or temperature. DFT can also misrank two forms, as r²SCAN puts rutile above anatase, and hcp Co above bcc.", "r²SCAN puts grey tin, the reference for Sn, about 0.1 eV per atom too far below white tin, the metal (against the real difference in Mehl et al., arXiv:2010.07168). So a metal's formation energy can be about 0.1 eV too high for each Sn atom, as our fit to measured intermetallics also finds, with a wide scatter. That changes its energy above the hull only where elemental Sn is a competing phase."], "caution": "The crystal's structure or ground state is in some doubt; see the notes after the results.", "structure": {"origin_choice": 2, "cell": {"a": 5.881, "c": 3.19}, "sites": [["Sn", "4a", 0, 0.75, 0.125]], "relaxed_in": "r²SCAN", "starting_structure": "a measured one from the Crystallography Open Database"}, "values": {"barrier_in_all_three_directions_eV": 0.17, "hops_calculated_in_DFT": [{"between": "two Sn sites", "length_Å": 3.05, "direction": "along ⟨201⟩", "saddle_above_the_lowest_form_eV": 0.17}], "neighbours_of_the_moving_atom": {"at_the_limiting_saddle": "6 Sn at 3.15 to 3.37 Å", "nearest_other_atom_there": "Sn at 3.86 Å", "nearest_Sn_there_had_they_not_moved": "3.15 to 3.50 Å", "nearest_Sn_when_it_is_on_its_lattice_site": "6 at 3.05 to 3.19 Å"}, "size_correction_in_the_barrier_eV": -0.12, "by_the_learned_potential_alone": {"barrier_in_all_three_directions_eV": 0.26, "energies_along_the_limiting_hop_without_size_correction_eV": [0.0, 0.12, 0.28, 0.38, 0.3, 0.14, 0.0], "limiting_hop_bows_by_Å": 0.2}}, "ground_state": {"method": "r²SCAN", "program": "dft", "energy_above_hull_meV_per_atom": 126, "magnetic_order": "none"}, "notes_on_the_results": {"notes": ["For the vacancy, DFT's energy is that of a structure which the potential relaxed and DFT didn't, since DFT's forces on it were already small.", "On the potential's vacancy and saddle, r²SCAN found forces of 0.04 eV/Å (rms). Relaxing the saddle in r²SCAN moved atoms by up to 0.06 Å. That took 1 step for the saddle.", "The easiest path, which crosses the crystal along c, takes 0.12 eV, by a calculation that rests partly on structures which only the potential relaxed.", "In the supercell the potential has 0.27 eV for the saddle that limits its own easiest path, and on the same structures, with no atom moved, a second potential, PET-OMat, has 0.15 eV.", "The remaining notes are on the crystal's structure and ground state.", "Another structure of this formula, a measured one (COD 9008568) in space group Fd-3m, lies 126 meV per atom below the crystal."]}, "run_times": {"this_property": ["The learned potential PET-MAD, relaxations and nudged elastic bands for a vacancy's hops (47 atoms, at least 3 paths, minima and saddles relaxed again with 287 atoms): 60 s on 16 vCPUs (Intel Xeon).", "The learned potential PET-MAD, finite-difference Hessian to precondition DFT's steps, 2 runs (47 atoms): 21 to 36 s each on 4 vCPUs.", "r²SCAN single point, 3 runs (47 atoms, 75 k-points): 63 to 98 s each on 16 vCPUs (AMD EPYC), summing to 4.0 min.", "Together these used 83 vCPU-minutes."]}}